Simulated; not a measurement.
{"material": "amorphous Ge₄₆Te₄₁Se₁₃", "nominal_atomic_percent": {"Ge": 46.0, "Se": 13.0, "Te": 41.0}, "how_its_cells_were_made": "A learned potential (a NEP) cooled 6 melts of about 100 atoms (starting temperature 1200 K) at 0.7 to 6.3 K/ps, under 0.3 GPa, and another, PET-MAD, annealed them. VASP, in r²SCAN+rVV10 without spin, then relaxed each glass's atoms and volume at 0 K. The melts were cooled under a load, which was chosen to bring six trial glasses near their measured densities. So fast a quench leaves more disorder than a real glass has, and the composition may really crystallise or unmix.", "remarks": ["Some of these results are doubtful; see the notes after them."], "cell": "Number 1 of 5. One cell's values scatter about the glass's.", "atoms_in_the_cell": {"Ge": 46, "Se": 13, "Te": 41}, "structure": {"method": "A learned potential's quench, last relaxed in r²SCAN+rVV10 by our DFT code.", "cubic_cell_side_angstrom": 14.481, "positions_angstrom": {"Ge": [[5.14, 1.1, 9.48], [10.46, 2.57, 7.25], [14.31, 12.04, 1.21], [11.37, 11.27, 9.13], [13.57, 5.96, 1.93], [5.03, 6.03, 5.76], [8.23, 9.08, 7.7], [12.2, 13.3, 12.48], [7.04, 2.71, 4.65], [11.04, 11.71, 3.59], [1.72, 9.75, 13.76], [0.71, 6.39, 8.23], [2.31, 3.96, 5.0], [2.1, 12.0, 7.77], [2.84, 0.02, 3.18], [11.54, 7.8, 7.07], [12.89, 7.06, 14.18], [2.37, 5.67, 13.4], [9.13, 0.17, 2.33], [9.59, 3.61, 10.55], [8.31, 7.09, 4.9], [5.27, 14.09, 3.79], [2.71, 1.81, 12.21], [11.23, 10.14, 0.74], [5.46, 9.37, 14.43], [11.15, 12.61, 0.15], [2.73, 0.02, 9.62], [8.83, 14.29, 10.19], [5.27, 7.16, 12.02], [11.63, 4.8, 6.95], [8.29, 7.48, 14.25], [2.41, 3.23, 9.41], [0.9, 2.94, 0.82], [12.68, 0.51, 5.67], [3.58, 11.25, 1.96], [9.58, 1.55, 12.08], [5.98, 11.52, 10.13], [2.85, 0.1, 0.74], [11.43, 4.79, 4.25], [0.35, 10.34, 8.48], [3.46, 8.62, 7.69], [9.05, 13.91, 6.16], [13.71, 2.78, 9.46], [9.29, 5.31, 13.39], [5.96, 5.36, 8.06], [0.16, 12.55, 11.96]], "Se": [[11.57, 8.83, 13.24], [8.69, 12.79, 3.96], [0.36, 14.25, 10.2], [8.36, 5.56, 11.17], [11.94, 1.21, 12.45], [12.93, 6.75, 4.05], [4.53, 3.06, 10.87], [2.48, 5.62, 9.73], [13.49, 10.6, 10.43], [3.35, 12.11, 9.9], [1.87, 8.77, 9.47], [3.88, 9.31, 12.44], [6.1, 7.95, 4.68]], "Te": [[11.81, 4.88, 9.7], [5.81, 11.59, 3.24], [0.74, 3.71, 12.5], [6.25, 0.39, 6.06], [8.17, 2.55, 8.54], [11.88, 4.83, 13.16], [8.95, 9.18, 1.65], [8.53, 5.9, 7.19], [0.53, 7.48, 12.68], [10.09, 12.04, 11.41], [9.89, 9.18, 5.3], [3.79, 10.74, 6.27], [12.02, 0.8, 8.4], [3.99, 12.54, 14.13], [12.34, 13.78, 2.21], [2.22, 14.47, 6.97], [6.37, 13.97, 11.36], [0.47, 0.29, 14.28], [3.71, 2.91, 7.08], [1.68, 5.66, 1.67], [14.22, 3.92, 6.97], [12.49, 3.55, 2.1], [4.77, 4.31, 3.78], [2.47, 6.91, 5.93], [8.5, 2.89, 14.14], [13.72, 9.31, 6.41], [3.69, 2.52, 0.24], [5.9, 6.68, 0.49], [1.11, 1.85, 3.71], [6.61, 1.31, 2.28], [9.06, 5.41, 3.07], [5.61, 7.96, 8.99], [8.64, 13.27, 0.1], [7.69, 11.79, 8.03], [11.74, 12.53, 6.05], [2.83, 8.82, 1.63], [1.54, 12.22, 3.41], [10.19, 1.75, 4.81], [10.46, 8.71, 9.4], [7.39, 8.97, 12.25], [13.29, 9.69, 2.28]]}}, "density": {"method": "The volume that VASP's r²SCAN+rVV10 gave after the learned potential's quench.", "known_error": "It was about 4% under the measured density in 32 chalcogenide glasses and films.", "g_per_cm3": 5.25}, "thermal_conductivity": {"method": "Calculated by the harmonic theory of Allen and Feldman, in r²SCAN+rVV10 without spin, by our plane-wave PAW DFT code. That relaxed the cell's atoms again at its volume, to 0.003 eV/Å, and found its force constants by perturbation theory, at 300 eV and Γ. They were interpolated to 4×4×4 wavevectors. The long-ranged forces of the Born charges are left out in this cell, where the filled and empty levels at that k-point, which may be a defect's, lie within 0.5 eV, and the levels there are smeared by 0.05 eV. A mode's diffusivity sums its couplings to the others by the heat flux, and we gave that sum's delta function a Gaussian's standard deviation of 0.34 meV, which is four spacings of the lower half of the modes. The modes have Bose–Einstein statistics, and the structure is frozen at every temperature. Anharmonicity, the long free paths of sound waves, any electrons' heat and a film's interfaces are left out.", "known_error": "It usually reads low, and it failed its check on changes. For about 35 chalcogenide glasses and films at room temperature, it gave a median of about 0.75 of the measured value, and 0.6 to 1.15 for eight in ten. Most bulk selenides read about 0.7, as did Ge₂Sb₂Te₅, the best-measured film, while one laboratory's films and two Te-rich glasses mostly read high. It followed the changes among bulk Ge–Ga–Se glasses, but among like tellurides it did worse than assuming none. Other temperatures are unchecked, and many such glasses soften or crystallise below 600 K.", "at_300_k_w_per_m_k": 0.152, "along_x_y_and_z_at_300_k_w_per_m_k": [0.156, 0.172, 0.129], "by_temperature_w_per_m_k": {"100 K": 0.141, "150 K": 0.148, "200 K": 0.15, "250 K": 0.152, "300 K": 0.152, "400 K": 0.153, "500 K": 0.153, "600 K": 0.154}}, "notes_on_the_results": {"remarks": ["3 of the 6 melts showed Bragg peaks at first, and ended amorphous only when cooled again, faster.", "1 of the 6 melts ended with crystallites or stacked layers, and is left out."]}, "run_times": ["r²SCAN+rVV10 relaxation, perturbation theory and Allen–Feldman sums in our DFT code (100 atoms): 915 s on 16 vCPUs (AMD EPYC)."]}